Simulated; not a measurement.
{"series": "Sharp joins with LaSi2(100)", "what_changes": "the other conductor, and with it the match of the lattices", "about": "These values are gathered from the members' own records, and the series may have further members that aren't given here. A pair of members is compared in the methods that have both. The methods disagree on it if two put it in opposite orders, each by more than any stated margin, and it's otherwise too close to tell if one is within that margin. Signs are counted likewise. A percentage is null where the mean size is within the margin. Agreement between methods doesn't show that they're right.", "quantities": [{"quantity": "the specific resistance at 300 K, in fΩ m²", "methods_and_checks": ["Landauer transmission at zero bias between perfect leads, by plane-wave DFT, with every method on one structure. The value is 1/G − (1/G₁ + 1/G₂)/2, where G₁ and G₂ are the ballistic conductances of the two leads alone. This method missed its lab check. On sharp joins of 27 pairs of elemental metals, the main method differed from the resistances measured in cold, mostly sputtered multilayers by a factor of 1.8 on average, with 16 too high, and several off by over threefold. A magnet counted by a quarter of the sum of its two spins' resistances. Without the 4 pairs that mix most in those samples the mean factor was 1.6. Where two pairs' measurements differ by over 75%, it ordered them rightly 83% of the time. Through a layer of h-BN it was many orders of magnitude under the one measurement, whose transferred sheet may not have been in clean contact. We found no usable measurement for a conducting liner, a residue or a compound's join."], "members": [{"member": "Cu(111)", "note": "22:2 cells of Cu:LaSi2, with their closest rows 12° apart and strains of up to 2.5%. Other forms, in r²SCAN: 1.45 (0.01 J/m² higher).", "r²SCAN": 1.47, "PBEsol": 1.42, "LAK": 1.5}, {"member": "Mo(110)", "note": "26:3 cells of Mo:LaSi2, with their closest rows 7° apart and strains of up to 1.4%. Other forms, in r²SCAN: 2.8 (0.01 J/m² higher).", "r²SCAN": 2.66, "PBEsol": 2.46, "LAK": 2.83}, {"member": "Ru(0001)", "note": "30:3 cells of Ru:LaSi2, with their closest rows 26° apart and strains of up to 1.5%. Other forms, in r²SCAN: 2.52 (0.01 J/m² higher).", "r²SCAN": 2.9, "PBEsol": 2.7, "LAK": 2.98}], "agreement": {"margin": 0.02, "all methods": {"on_each_member's_sign": {"agree": 3, "disagree": 0}, "on_each_pair's_order": {"agree": 3, "disagree": 0}}, "PBEsol against r²SCAN": {"on_each_member's_sign": {"agree": 3, "disagree": 0}, "on_each_pair's_order": {"agree": 3, "disagree": 0}, "mean_difference": -0.15, "mean_absolute_difference_as_percent_of_the_mean_size": 6.4, "mean_absolute_difference_in_changes_between_members_as_percent_of_their_mean_size": 10.5}, "LAK against r²SCAN": {"on_each_member's_sign": {"agree": 3, "disagree": 0}, "on_each_pair's_order": {"agree": 3, "disagree": 0}, "mean_difference": 0.0933, "mean_absolute_difference_as_percent_of_the_mean_size": 4.0, "mean_absolute_difference_in_changes_between_members_as_percent_of_their_mean_size": 9.8}}}, {"quantity": "the work of adhesion (the least, where several interfaces were parted), in J/m²", "methods_and_checks": ["Plane-wave DFT, at 0 K, with the other methods as single points. Works of adhesion missed our lab check, on 12 similar pairs, nearly all with Cu. Clean cells at 0 K differed from the measurements, most of which were made hot, by 99% of their size on average (10 too high)."], "members": [{"member": "Cu(111)", "note": "22:2 cells of Cu:LaSi2, with their closest rows 12° apart and strains of up to 2.5%.", "r²SCAN": 1.97, "PBEsol": 2.15, "RPBE": 1.45}, {"member": "Mo(110)", "note": "26:3 cells of Mo:LaSi2, with their closest rows 7° apart and strains of up to 1.4%.", "r²SCAN": 2.84, "PBEsol": 3.04, "RPBE": 2.41}, {"member": "Ru(0001)", "note": "30:3 cells of Ru:LaSi2, with their closest rows 26° apart and strains of up to 1.5%.", "r²SCAN": 2.94, "PBEsol": 3.14, "RPBE": 2.43}], "agreement": {"margin": 0.05, "all methods": {"on_each_member's_sign": {"agree": 3, "disagree": 0}, "on_each_pair's_order": {"agree": 2, "disagree": 0, "too_close_to_tell": 1}}, "PBEsol against r²SCAN": {"on_each_member's_sign": {"agree": 3, "disagree": 0}, "on_each_pair's_order": {"agree": 3, "disagree": 0}, "mean_difference": 0.193, "mean_absolute_difference_as_percent_of_the_mean_size": 7.5, "mean_absolute_difference_in_changes_between_members_as_percent_of_their_mean_size": 2.1}, "RPBE against r²SCAN": {"on_each_member's_sign": {"agree": 3, "disagree": 0}, "on_each_pair's_order": {"agree": 2, "disagree": 0, "too_close_to_tell": 1}, "mean_difference": -0.487, "mean_absolute_difference_as_percent_of_the_mean_size": 18.8, "mean_absolute_difference_in_changes_between_members_as_percent_of_their_mean_size": 9.3}}}]}